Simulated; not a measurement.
{"material": "amorphous Si₀.₆Nb₀.₄O₂.₂ on InP", "family": "amorphous insulators on silicon, germanium and other cubic channels", "design": {"channel": "InP", "host": "Si", "guest": "Nb", "share": 0.4, "nitrogen": 0}, "what": "one periodic stack of amorphous Si₀.₆Nb₀.₄O₂.₂ and InP(001), with two interfaces", "formula": "In48Nb18O111P40Si27", "method": "A stack is periodic, with two abrupt interfaces on InP(001), and has no native oxide, interlayer, hydrogen or fixed charge. Both of the channel's faces end in In. The insulator has just enough extra anions to take the electrons of the faces' cut bonds. The insulator was melted and quenched between the faces by the learned potential PET-MAD, with every mass set to 25 u, under restraints that keep the channel whole, its back bonds free of anions, the anions apart and the film unpolarised. Then r²SCAN relaxed it for up to about eight steps at one k-point, with the channel's inner planes held, and lined up the two sides by the potentials at their atoms. The insulator's edges are medians over 6 cells of the glass alone, which PET-MAD quenched and r²SCAN relaxed. They are from PBE0 with 1/ε∞ of exact exchange, in one snapshot of PET-MAD's zero-point and 300 K vibrations. The channel's edges are HSE06's at r²SCAN's lattice, with the valence edge raised as spin–orbit coupling raises r²SCAN's. The code is our DFT code, but for the channel's lattice and spin–orbit shift and the glass's ε∞, which are VASP's.", "check_against_measurements": {"summary": "This method failed its check, against internal photoemission from one group on 12 channels and photoemission from seven groups on silicon. Between channels, a change in the insulator's conduction edge over the channel's valence edge was 0.68 eV off (root mean square), where 0.5 was allowed and predicting no change gives 0.70. A change of insulator was 0.69 eV off for electrons, against 0.64, and 0.87 for holes, against 0.92. Without silica, both were about twice as far off as predicting no change. Against internal photoemission, the conduction edges of insulators other than silica lay 0.5 eV too low on silicon, on average, and 0.5 eV too high on germanium. Barriers for holes were 0.7 eV too high on average, and Al₂O₃'s and HfO₂'s on silicon 0.9 to 2.3 eV too high. Nine of the alloy channels weren't compared, SiGe among them. The channel's gap, which the barrier for electrons subtracts, is unchecked, as are the density, the permittivity and the bonds.", "properties": {}}, "caveats": ["The potential feels no long-range field, and it sets where the ions near the interface end up, and so the interface's dipole. Melting eight pairs again in r²SCAN moved their mean barriers by up to 0.7 eV, and the standard errors leave that out.", "A stack has a gap if r²SCAN gives it over 0.3 eV at its one k-point. The others are averaged in, and the mean is unsound if they are the majority.", "By our own rule, a cell is partly crystallised if its cations' strongest Bragg peak is over half a perfect crystal's. Glassy ones have 0.15 to 0.4 of it, and some lie between.", "The hybrid's gaps of these glasses can miss those of real films by about 2 eV either way. Silica's is 9.9 eV against a measured 8.9 (Afanas'ev and Stesmans, 2000)."], "this_stack": {"electron_barrier_ev": 2.409, "hole_barrier_ev": 2.926, "r2scan_gap_at_one_k_point_ev": 1.866}, "mean_of_all_stacks": {"electron_barrier_ev": 1.752, "hole_barrier_ev": 3.585, "percent_with_a_gap": 100.0}, "partly_crystallised": false, "strongest_bragg_peak_of_the_cations": 0.227, "mean_atom_of_the_channel_faces": {"bonds_to_insulator_anions": 2.562, "bonds_to_insulator_cations": 0.188, "bonds_along_the_face": 0.0, "share_with_under_four_bonds": 0.0}, "largest_force_left_ev_angstrom": 0.178, "quench_ps": 13.8, "structure_from_learned_potential": {"lattice_angstrom": [[11.81, 0.0, 0.0], [0.0, 11.81, 0.0], [0.0, 0.0, 33.79]], "sites_fractional": [["In", 0.0099, 0.9986, 0.4313], ["In", 0.2336, 0.201, 0.4353], ["In", 0.0109, 0.4908, 0.4328], ["In", 0.2592, 0.7806, 0.4259], ["In", 0.5038, 0.9948, 0.443], ["In", 0.7457, 0.2541, 0.433], ["In", 0.5109, 0.5305, 0.4442], ["In", 0.743, 0.7415, 0.4342], ["P", 0.1326, 0.3564, 0.3939], ["P", 0.3869, 0.1135, 0.3928], ["P", 0.1209, 0.8808, 0.383], ["P", 0.3781, 0.6285, 0.3946], ["P", 0.6149, 0.3865, 0.3974], ["P", 0.8756, 0.1265, 0.3934], ["P", 0.6276, 0.8787, 0.3928], ["P", 0.8775, 0.6207, 0.3943], ["In", 0.9995, 0.2495, 0.3486], ["In", 0.2574, 0.005, 0.3467], ["In", 0.9943, 0.7448, 0.3478], ["In", 0.251, 0.4978, 0.3514], ["In", 0.4991, 0.252, 0.3508], ["In", 0.75, 1.0, 0.3492], ["In", 0.5036, 0.753, 0.3496], ["In", 0.748, 0.4991, 0.3504], ["P", 0.125, 0.125, 0.3058], ["P", 0.375, 0.375, 0.3058], ["P", 0.125, 0.625, 0.3058], ["P", 0.375, 0.875, 0.3058], ["P", 0.625, 0.125, 0.3058], ["P", 0.875, 0.375, 0.3058], ["P", 0.625, 0.625, 0.3058], ["P", 0.875, 0.875, 0.3058], ["In", 0.0, 0.0, 0.2621], ["In", 0.25, 0.25, 0.2621], ["In", 0.0, 0.5, 0.2621], ["In", 0.25, 0.75, 0.2621], ["In", 0.5, 0.0, 0.2621], ["In", 0.75, 0.25, 0.2621], ["In", 0.5, 0.5, 0.2621], ["In", 0.75, 0.75, 0.2621], ["P", 0.125, 0.375, 0.2184], ["P", 0.375, 0.125, 0.2184], ["P", 0.125, 0.875, 0.2184], ["P", 0.375, 0.625, 0.2184], ["P", 0.625, 0.375, 0.2184], ["P", 0.875, 0.125, 0.2184], ["P", 0.625, 0.875, 0.2184], ["P", 0.875, 0.625, 0.2184], ["In", 0.0, 0.25, 0.1748], ["In", 0.25, 0.0, 0.1748], ["In", 0.0, 0.75, 0.1748], ["In", 0.25, 0.5, 0.1748], ["In", 0.5, 0.25, 0.1748], ["In", 0.75, 0.0, 0.1748], ["In", 0.5, 0.75, 0.1748], ["In", 0.75, 0.5, 0.1748], ["P", 0.125, 0.125, 0.1311], ["P", 0.375, 0.375, 0.1311], ["P", 0.125, 0.625, 0.1311], ["P", 0.375, 0.875, 0.1311], ["P", 0.625, 0.125, 0.1311], ["P", 0.875, 0.375, 0.1311], ["P", 0.625, 0.625, 0.1311], ["P", 0.875, 0.875, 0.1311], ["In", 0.9999, 0.0011, 0.0858], ["In", 0.2476, 0.2524, 0.0885], ["In", 0.9982, 0.5031, 0.0874], ["In", 0.2425, 0.7559, 0.0875], ["In", 0.4917, 0.0074, 0.0878], ["In", 0.7531, 0.2476, 0.0881], ["In", 0.4936, 0.507, 0.0878], ["In", 0.7553, 0.7475, 0.0878], ["P", 0.1304, 0.3822, 0.0439], ["P", 0.3562, 0.1222, 0.0442], ["P", 0.1243, 0.8786, 0.0375], ["P", 0.363, 0.628, 0.0461], ["P", 0.6288, 0.3799, 0.0458], ["P", 0.8787, 0.1315, 0.0423], ["P", 0.6246, 0.8787, 0.0494], ["P", 0.8948, 0.6399, 0.0426], ["In", 0.0044, 0.267, 0.9998], ["In", 0.2564, 0.9791, 0.9871], ["In", 0.0601, 0.7347, 0.9827], ["In", 0.2622, 0.4881, 0.9958], ["In", 0.5042, 0.2426, 0.0106], ["In", 0.7508, 0.9927, 0.0036], ["In", 0.4912, 0.7662, 0.0073], ["In", 0.739, 0.5328, 0.0108], ["Si", 0.3835, 0.7418, 0.6366], ["O", 0.4445, 0.2439, 0.5435], ["O", 0.3296, 0.9229, 0.4565], ["Si", 0.7183, 0.117, 0.5044], ["O", 0.7603, 0.7979, 0.4925], ["O", 0.6101, 0.7086, 0.6885], ["O", 0.713, 0.7721, 0.7662], ["Si", 0.1417, 0.667, 0.4929], ["O", 0.0633, 0.3443, 0.8059], ["O", 0.9513, 0.4163, 0.968], ["O", 0.0759, 0.5348, 0.5806], ["O", 0.4475, 0.4734, 0.4976], ["O", 0.292, 0.7125, 0.8906], ["O", 0.0084, 0.9583, 0.6114], ["O", 0.7916, 0.2505, 0.922], ["Si", 0.8297, 0.935, 0.8637], ["O", 0.5315, 0.6224, 0.8087], ["O", 0.6106, 0.2108, 0.8822], ["Si", 0.4982, 0.9368, 0.8188], ["O", 0.6795, 0.926, 0.6939], ["Si", 0.3509, 0.8183, 0.7688], ["Nb", 0.0648, 0.3225, 0.8602], ["O", 0.5672, 0.0125, 0.9195], ["Si", 0.7869, 0.0022, 0.7047], ["Si", 0.0076, 0.6438, 0.5629], ["O", 0.4135, 0.475, 0.9643], ["O", 0.0169, 0.1781, 0.9476], ["O", 0.4084, 0.7049, 0.9545], ["O", 0.6259, 0.7098, 0.9244], ["O", 0.8038, 0.9829, 0.7518], ["O", 0.2417, 0.6403, 0.5251], ["O", 0.235, 0.3299, 0.9588], ["O", 0.7256, 0.3183, 0.6501], ["Nb", 0.5899, 0.6651, 0.761], ["O", 0.3456, 0.184, 0.672], ["O", 0.7615, 0.7698, 0.6269], ["O", 0.1026, 0.9572, 0.5387], ["O", 0.8243, 0.0354, 0.9506], ["Si", 0.0836, 0.3619, 0.7582], ["O", 0.821, 0.4533, 0.8876], ["O", 0.4023, 0.364, 0.7183], ["Nb", 0.114, 0.3935, 0.5573], ["Si", 0.3281, 0.723, 0.5499], ["O", 0.0985, 0.8749, 0.6783], ["O", 0.3059, 0.1475, 0.5944], ["O", 0.8159, 0.8219, 0.8906], ["O", 0.6719, 0.0945, 0.5479], ["Si", 0.278, 0.7181, 0.9385], ["Si", 0.6964, 0.2487, 0.6902], ["O", 0.6659, 0.6366, 0.5468], ["O", 0.2422, 0.0927, 0.9404], ["O", 0.8293, 0.8925, 0.8188], ["Si", 0.391, 0.1232, 0.5577], ["O", 0.98, 0.4477, 0.7452], ["Si", 0.7175, 0.4542, 0.6433], ["O", 0.4773, 0.0255, 0.5689], ["O", 0.0504, 0.4569, 0.8903], ["O", 0.6345, 0.8707, 0.555], ["Si", 0.5325, 0.5974, 0.6817], ["O", 0.4434, 0.1789, 0.952], ["O", 0.072, 0.2471, 0.7328], ["Si", 0.8562, 0.8939, 0.5004], ["Si", 0.6021, 0.076, 0.8787], ["O", 0.309, 0.8326, 0.6612], ["O", 0.1895, 0.2426, 0.8785], ["O", 0.1427, 0.0702, 0.4637], ["Si", 0.8586, 0.3626, 0.5057], ["O", 0.2459, 0.0161, 0.7067], ["Si", 0.6102, 0.9942, 0.5743], ["Nb", 0.4432, 0.4182, 0.8452], ["Nb", 0.6474, 0.8364, 0.648], ["O", 0.3929, 0.3259, 0.8851], ["O", 0.3019, 0.8544, 0.5387], ["O", 0.0578, 0.7627, 0.5784], ["O", 0.6128, 0.6571, 0.4646], ["O", 0.4849, 0.8208, 0.8456], ["O", 0.783, 0.4634, 0.5231], ["O", 0.0744, 0.0959, 0.6692], ["O", 0.7267, 0.0274, 0.8682], ["O", 0.3518, 0.278, 0.4702], ["O", 0.7645, 0.1343, 0.6949], ["Si", 0.0184, 0.9736, 0.6593], ["O", 0.335, 0.5311, 0.8359], ["Nb", 0.1905, 0.1678, 0.7015], ["O", 0.2872, 0.3905, 0.5738], ["O", 0.6057, 0.4095, 0.849], ["O", 0.4179, 0.3516, 0.6396], ["O", 0.5024, 0.7954, 0.6232], ["O", 0.3898, 0.9384, 0.7889], ["O", 0.6468, 0.9873, 0.6191], ["Nb", 0.7743, 0.7341, 0.935], ["O", 0.2115, 0.4142, 0.7563], ["O", 0.8955, 0.9642, 0.6793], ["O", 0.4309, 0.9496, 0.9764], ["Nb", 0.2769, 0.2849, 0.6213], ["O", 0.7436, 0.4758, 0.5979], ["O", 0.252, 0.8191, 0.7364], ["O", 0.6319, 0.1261, 0.4664], ["O", 0.603, 0.097, 0.9911], ["O", 0.8141, 0.0247, 0.4936], ["O", 0.1157, 0.2812, 0.5928], ["O", 0.3101, 0.7357, 0.8048], ["O", 0.589, 0.6153, 0.9925], ["O", 0.9724, 0.3511, 0.5312], ["O", 0.8998, 0.8846, 0.5454], ["Nb", 0.3956, 0.6825, 0.8482], ["O", 0.3157, 0.7022, 0.5967], ["O", 0.281, 0.206, 0.7493], ["O", 0.7868, 0.8216, 0.9784], ["Nb", 0.8258, 0.4649, 0.7289], ["Si", 0.4383, 0.2841, 0.6817], ["Nb", 0.9284, 0.5075, 0.9258], ["Si", 0.018, 0.8935, 0.5699], ["O", 0.5013, 0.0462, 0.8478], ["O", 0.1626, 0.7977, 0.479], ["Si", 0.5075, 0.0533, 0.9594], ["O", 0.181, 0.3015, 0.6646], ["O", 0.479, 0.5697, 0.887], ["O", 0.1951, 0.6192, 0.9594], ["O", 0.9631, 0.6684, 0.9342], ["O", 0.4691, 0.7678, 0.7512], ["Si", 0.7403, 0.8978, 0.7822], ["O", 0.3147, 0.0799, 0.5201], ["Si", 0.7643, 0.554, 0.5596], ["O", 0.5949, 0.5037, 0.6542], ["O", 0.5425, 0.8775, 0.4847], ["O", 0.885, 0.3829, 0.4586], ["O", 0.4098, 0.6291, 0.6633], ["Nb", 0.5213, 0.566, 0.9417], ["O", 0.1433, 0.5943, 0.4525], ["O", 0.5287, 0.5497, 0.7271], ["O", 0.7434, 0.5562, 0.7587], ["O", 0.453, 0.6997, 0.5328], ["Nb", 0.8987, 0.1278, 0.9168], ["O", 0.9454, 0.234, 0.8679], ["O", 0.7811, 0.2442, 0.5008], ["Nb", 0.2304, 0.9543, 0.503], ["O", 0.4019, 0.3455, 0.7969], ["Nb", 0.3577, 0.3596, 0.5161], ["O", 0.9404, 0.8722, 0.4636], ["Nb", 0.6905, 0.3512, 0.8941], ["Si", 0.3255, 0.3333, 0.7566], ["O", 0.1933, 0.3853, 0.508], ["O", 0.7863, 0.5711, 0.9517], ["Nb", 0.2931, 0.2318, 0.9242], ["O", 0.6156, 0.4276, 0.9335], ["Nb", 0.5943, 0.7603, 0.5168], ["O", 0.0223, 0.64, 0.5144], ["O", 0.5613, 0.2323, 0.6909], ["O", 0.8107, 0.5069, 0.6754], ["O", 0.9374, 0.0075, 0.8792], ["Si", 0.2271, 0.8849, 0.6949], ["O", 0.7421, 0.3312, 0.7267], ["O", 0.6176, 0.9465, 0.7956], ["O", 0.2084, 0.8297, 0.9528], ["O", 0.8765, 0.6255, 0.5698]]}, "structure_after_r2scan": {"lattice_angstrom": [[11.81, 0.0, 0.0], [0.0, 11.81, 0.0], [0.0, 0.0, 33.79]], "sites_fractional": [["In", 0.0036, 0.9958, 0.432], ["In", 0.2252, 0.1975, 0.4368], ["In", 0.0044, 0.4863, 0.433], ["In", 0.2494, 0.774, 0.4253], ["In", 0.4926, 0.9911, 0.443], ["In", 0.7367, 0.2478, 0.4328], ["In", 0.5026, 0.5239, 0.446], ["In", 0.7351, 0.7377, 0.4337], ["P", 0.1293, 0.3544, 0.3945], ["P", 0.3799, 0.114, 0.3936], ["P", 0.1158, 0.8803, 0.383], ["P", 0.3756, 0.6258, 0.3951], ["P", 0.6101, 0.3846, 0.3977], ["P", 0.871, 0.1249, 0.3937], ["P", 0.6227, 0.8785, 0.3932], ["P", 0.8735, 0.6187, 0.3947], ["In", 0.9972, 0.2473, 0.3489], ["In", 0.2551, 0.003, 0.347], ["In", 0.9915, 0.7421, 0.3479], ["In", 0.2493, 0.4956, 0.3517], ["In", 0.4961, 0.2493, 0.351], ["In", 0.7476, 0.9969, 0.3492], ["In", 0.5014, 0.7507, 0.3499], ["In", 0.7456, 0.4966, 0.3506], ["P", 0.125, 0.125, 0.3058], ["P", 0.375, 0.375, 0.3058], ["P", 0.125, 0.625, 0.3058], ["P", 0.375, 0.875, 0.3058], ["P", 0.625, 0.125, 0.3058], ["P", 0.875, 0.375, 0.3058], ["P", 0.625, 0.625, 0.3058], ["P", 0.875, 0.875, 0.3058], ["In", 0.0, 0.0, 0.2621], ["In", 0.25, 0.25, 0.2621], ["In", 0.0, 0.5, 0.2621], ["In", 0.25, 0.75, 0.2621], ["In", 0.5, 0.0, 0.2621], ["In", 0.75, 0.25, 0.2621], ["In", 0.5, 0.5, 0.2621], ["In", 0.75, 0.75, 0.2621], ["P", 0.125, 0.375, 0.2184], ["P", 0.375, 0.125, 0.2184], ["P", 0.125, 0.875, 0.2184], ["P", 0.375, 0.625, 0.2184], ["P", 0.625, 0.375, 0.2184], ["P", 0.875, 0.125, 0.2184], ["P", 0.625, 0.875, 0.2184], ["P", 0.875, 0.625, 0.2184], ["In", 0.0, 0.25, 0.1748], ["In", 0.25, 0.0, 0.1748], ["In", 0.0, 0.75, 0.1748], ["In", 0.25, 0.5, 0.1748], ["In", 0.5, 0.25, 0.1748], ["In", 0.75, 0.0, 0.1748], ["In", 0.5, 0.75, 0.1748], ["In", 0.75, 0.5, 0.1748], ["P", 0.125, 0.125, 0.1311], ["P", 0.375, 0.375, 0.1311], ["P", 0.125, 0.625, 0.1311], ["P", 0.375, 0.875, 0.1311], ["P", 0.625, 0.125, 0.1311], ["P", 0.875, 0.375, 0.1311], ["P", 0.625, 0.625, 0.1311], ["P", 0.875, 0.875, 0.1311], ["In", 0.9983, 0.002, 0.0849], ["In", 0.2466, 0.2513, 0.0887], ["In", 0.9955, 0.5039, 0.0877], ["In", 0.2447, 0.755, 0.0881], ["In", 0.4896, 0.0104, 0.0872], ["In", 0.7522, 0.2488, 0.0871], ["In", 0.4992, 0.5037, 0.0873], ["In", 0.7564, 0.7471, 0.0868], ["P", 0.1249, 0.3809, 0.045], ["P", 0.351, 0.122, 0.0432], ["P", 0.118, 0.8669, 0.0396], ["P", 0.3804, 0.6418, 0.0471], ["P", 0.6255, 0.3744, 0.0426], ["P", 0.8844, 0.1403, 0.0404], ["P", 0.6267, 0.8816, 0.0489], ["P", 0.8926, 0.6351, 0.0407], ["In", 0.0129, 0.2739, 0.9927], ["In", 0.2471, 0.96, 0.9891], ["In", 0.0424, 0.7328, 0.982], ["In", 0.2589, 0.5051, 0.0067], ["In", 0.4769, 0.2614, 0.0048], ["In", 0.7347, 0.019, 0.0066], ["In", 0.5038, 0.7772, 0.999], ["In", 0.7477, 0.5172, 0.0055], ["Si", 0.373, 0.7201, 0.6358], ["O", 0.4314, 0.238, 0.5462], ["O", 0.318, 0.9161, 0.4564], ["Si", 0.7075, 0.1125, 0.5043], ["O", 0.7498, 0.7944, 0.4922], ["O", 0.6005, 0.6872, 0.687], ["O", 0.7036, 0.7582, 0.7618], ["Si", 0.134, 0.6602, 0.4915], ["O", 0.0406, 0.3148, 0.804], ["O", 0.9176, 0.4199, 0.9694], ["O", 0.0637, 0.5246, 0.5795], ["O", 0.4383, 0.4665, 0.4993], ["O", 0.2907, 0.6837, 0.8915], ["O", 0.9954, 0.9337, 0.612], ["O", 0.7465, 0.2241, 0.92], ["Si", 0.8001, 0.9234, 0.8613], ["O", 0.5352, 0.6178, 0.8086], ["O", 0.5754, 0.21, 0.8708], ["Si", 0.4785, 0.9159, 0.8175], ["O", 0.6669, 0.9054, 0.6928], ["Si", 0.3377, 0.7821, 0.7696], ["Nb", 0.0303, 0.2914, 0.8583], ["O", 0.5398, 0.0219, 0.9165], ["Si", 0.7734, 0.984, 0.7024], ["Si", 0.997, 0.6312, 0.5598], ["O", 0.3941, 0.4319, 0.9729], ["O", 0.9764, 0.1702, 0.9443], ["O", 0.3916, 0.6776, 0.9586], ["O", 0.6413, 0.7984, 0.9578], ["O", 0.7818, 0.9756, 0.7503], ["O", 0.2327, 0.6324, 0.5237], ["O", 0.1793, 0.2949, 0.9587], ["O", 0.7161, 0.2983, 0.6447], ["Nb", 0.5837, 0.6471, 0.7584], ["O", 0.3339, 0.1562, 0.6711], ["O", 0.7505, 0.7507, 0.6257], ["O", 0.0939, 0.9517, 0.5393], ["O", 0.7892, 0.0127, 0.9488], ["Si", 0.0684, 0.3297, 0.7565], ["O", 0.7947, 0.4435, 0.8884], ["O", 0.3911, 0.3326, 0.7183], ["Nb", 0.1003, 0.3812, 0.5574], ["Si", 0.318, 0.7147, 0.5492], ["O", 0.0861, 0.8452, 0.6788], ["O", 0.2881, 0.1321, 0.5932], ["O", 0.779, 0.81, 0.8875], ["O", 0.6648, 0.0874, 0.5483], ["Si", 0.265, 0.6971, 0.9388], ["Si", 0.6862, 0.2286, 0.6847], ["O", 0.6531, 0.6301, 0.5459], ["O", 0.2141, 0.0622, 0.9407], ["O", 0.8051, 0.8819, 0.8166], ["Si", 0.3816, 0.1143, 0.5583], ["O", 0.9695, 0.4178, 0.7414], ["Si", 0.7085, 0.4351, 0.6397], ["O", 0.4712, 0.0228, 0.5724], ["O", 0.0216, 0.4258, 0.8887], ["O", 0.6229, 0.8637, 0.5547], ["Si", 0.524, 0.5753, 0.6803], ["O", 0.4065, 0.1681, 0.9531], ["O", 0.0601, 0.2128, 0.7324], ["Si", 0.8456, 0.8904, 0.4995], ["Si", 0.575, 0.0735, 0.8742], ["O", 0.298, 0.8042, 0.6629], ["O", 0.1496, 0.2079, 0.8779], ["O", 0.1348, 0.0668, 0.4657], ["Si", 0.8479, 0.3567, 0.5046], ["O", 0.2348, 0.9843, 0.7079], ["Si", 0.6037, 0.9869, 0.5746], ["Nb", 0.4334, 0.3542, 0.8455], ["Nb", 0.6364, 0.8191, 0.6459], ["O", 0.3579, 0.2891, 0.8878], ["O", 0.2904, 0.8463, 0.5397], ["O", 0.0492, 0.7507, 0.5737], ["O", 0.6042, 0.6536, 0.4643], ["O", 0.4748, 0.8067, 0.8479], ["O", 0.7707, 0.4591, 0.5201], ["O", 0.0657, 0.0664, 0.6685], ["O", 0.7022, 0.0225, 0.8665], ["O", 0.345, 0.2701, 0.4722], ["O", 0.7546, 0.1139, 0.6889], ["Si", 0.0073, 0.9449, 0.6596], ["O", 0.3662, 0.4923, 0.8454], ["Nb", 0.1808, 0.1365, 0.7006], ["O", 0.2698, 0.3793, 0.5751], ["O", 0.5849, 0.4058, 0.8501], ["O", 0.3999, 0.3317, 0.6397], ["O", 0.4899, 0.7791, 0.6228], ["O", 0.3673, 0.9052, 0.7897], ["O", 0.6432, 0.973, 0.6192], ["Nb", 0.7777, 0.7554, 0.94], ["O", 0.1976, 0.3801, 0.7563], ["O", 0.886, 0.9386, 0.681], ["O", 0.4236, 0.9414, 0.9761], ["Nb", 0.2586, 0.2678, 0.6207], ["O", 0.7316, 0.4659, 0.595], ["O", 0.2356, 0.7845, 0.7379], ["O", 0.6203, 0.1228, 0.4668], ["O", 0.5828, 0.1068, 0.9888], ["O", 0.8031, 0.0209, 0.4927], ["O", 0.0979, 0.2705, 0.5941], ["O", 0.3131, 0.6957, 0.8067], ["O", 0.582, 0.5941, 0.9889], ["O", 0.9581, 0.3432, 0.5318], ["O", 0.8889, 0.8803, 0.5446], ["Nb", 0.4076, 0.6587, 0.8512], ["O", 0.3048, 0.6863, 0.5956], ["O", 0.269, 0.1715, 0.7485], ["O", 0.884, 0.8176, 0.9727], ["Nb", 0.8169, 0.4433, 0.7248], ["Si", 0.4248, 0.2581, 0.6798], ["Nb", 0.9148, 0.5032, 0.9231], ["Si", 0.0082, 0.8822, 0.5683], ["O", 0.4784, 0.0309, 0.8435], ["O", 0.1516, 0.7928, 0.4795], ["Si", 0.4884, 0.0543, 0.9587], ["O", 0.169, 0.2762, 0.6659], ["O", 0.5044, 0.5982, 0.8972], ["O", 0.1832, 0.602, 0.9615], ["O", 0.9734, 0.6462, 0.9282], ["O", 0.4564, 0.7435, 0.7492], ["Si", 0.7201, 0.8844, 0.7788], ["O", 0.3145, 0.0682, 0.5194], ["Si", 0.7522, 0.5469, 0.5572], ["O", 0.5864, 0.4794, 0.6537], ["O", 0.53, 0.8735, 0.4847], ["O", 0.8787, 0.3754, 0.458], ["O", 0.4022, 0.6055, 0.6608], ["Nb", 0.4965, 0.537, 0.9482], ["O", 0.1399, 0.5927, 0.4501], ["O", 0.5181, 0.529, 0.7259], ["O", 0.7369, 0.5367, 0.755], ["O", 0.4428, 0.6935, 0.5319], ["Nb", 0.8626, 0.1083, 0.915], ["O", 0.9005, 0.2162, 0.865], ["O", 0.7697, 0.2397, 0.5007], ["Nb", 0.2218, 0.9469, 0.5029], ["O", 0.385, 0.3037, 0.7957], ["Nb", 0.3471, 0.3531, 0.5175], ["O", 0.9314, 0.8685, 0.4634], ["Nb", 0.6722, 0.3429, 0.8936], ["Si", 0.3107, 0.2991, 0.7552], ["O", 0.1814, 0.3723, 0.5083], ["O", 0.7713, 0.5912, 0.9465], ["Nb", 0.2523, 0.2041, 0.9247], ["O", 0.5935, 0.4034, 0.936], ["Nb", 0.5836, 0.7549, 0.5156], ["O", 0.0141, 0.6234, 0.5114], ["O", 0.5514, 0.2111, 0.6863], ["O", 0.804, 0.4853, 0.6715], ["O", 0.9098, 0.989, 0.8786], ["Si", 0.2143, 0.8533, 0.6964], ["O", 0.7309, 0.3109, 0.7216], ["O", 0.5948, 0.9248, 0.7926], ["O", 0.1999, 0.812, 0.9523], ["O", 0.8655, 0.6174, 0.5669]]}, "definitions": "The barrier for holes is the channel's valence edge less the insulator's, and that for electrons is the insulator's conduction edge less the channel's. By our own rule, the glass's valence edge passes over one filled level for every 20 anions, which in oxides usually puts it 0.2 to 0.7 eV under the highest, and with nitrogen can put it further. Its conduction edge passes over up to as many empty levels that are spread over fewer than ten atoms.", "run_times": ["r²SCAN and HSE06 on the channel's crystal in our DFT code (8 atoms): 28 s on 16 vCPUs (AMD EPYC).", "melt, quench and vibrations of the glass with PET-MAD, 6 runs (112 atoms): 2,250 to 2,415 s each on 4 vCPUs (AMD EPYC).", "r²SCAN relaxation of the glass in our DFT code, 6 runs (112 atoms): 151 to 645 s each on 16 vCPUs (AMD EPYC, Intel Xeon).", "levels of the glass in our DFT code, once with HSE06 and twice with dielectric-dependent PBE0, 6 runs (112 atoms): 336 to 1,456 s each on 16 vCPUs (AMD EPYC, Intel Xeon).", "melt and quench of the insulator on the channel with PET-MAD, 10 runs (244 atoms): 510 to 2,086 s each on 16 vCPUs (AMD EPYC, Intel Xeon).", "r²SCAN relaxation of the stack in our DFT code, 10 runs (244 atoms): 252 to 697 s each on 16 vCPUs (AMD EPYC, Intel Xeon)."]}